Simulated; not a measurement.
{"formula": "SnTe", "space_group": "Fm-3m", "property": "relaxed structure and ground state", "method": {"name": "revPBE+D3", "program": "dft", "in_general": "The crystal is relaxed with density functional theory in a plane-wave PAW code, using revPBE+D3, with spin. That is revPBE, a GGA functional, with the D3(BJ) correction for dispersion forces. DFT starts from a learned potential's guess (PET-MAD or PET-OMat) where that lies near the starting structure, and from the starting structure too where the guess goes far. A few collinear magnetic orders are tried wherever a moment survives, and the relaxation keeps the starting symmetry unless such an order lowers it. All this is at 0 K, for perfectly ordered crystals, without zero-point energy, spin–orbit coupling or a Hubbard U."}, "values": {"volume_Å3_per_atom": 30.77, "density_g_per_cm3": 6.65, "formation_energy_eV_per_atom": -0.282, "band_gap_eV": 0.0, "magnetic_order": "none"}, "structure": {"cell": {"a": 6.267}, "sites": [["Sn", "4a", 0, 0, 0], ["Te", "4b", 0.5, 0.5, 0.5]], "relaxed_in": "revPBE+D3", "starting_structure": "a measured one from the Crystallography Open Database", "before_relaxation": {"space_group": "Fm-3m", "cell": {"a": 6.32}, "sites": [["Sn", "4a", 0, 0, 0], ["Te", "4b", 0.5, 0.5, 0.5]]}}, "measured": ["Measured at an unlisted temperature: a = 6.320 Å (Russian Journal of Inorganic Chemistry 31, 729, 1986; COD 4031692). The relaxed volume is 2.5% smaller."], "notes_on_the_results": {"notes": ["Relaxed SnTe: space group Fm-3m, 2 atoms in the primitive cell, 30.77 Å³ per atom, 6.65 g/cm³", "Neighbours: Sn has 6 Te at 3.13 Å [SnTe₆ octahedron]. Te has 6 Sn at 3.13 Å.", "Formation energy: −0.282 eV per atom, from white Sn (space group I4_1/amd; revPBE+D3 puts this form 96 meV per atom lower than grey Sn) and trigonal Te (space group P3_121).", "Magnetism: no moments survive from a start with parallel spins.", "Band gap (revPBE+D3): none, or under 0.05 eV, as the valence and conduction bands touch or nearly do. They are at most 0.01 eV apart, and the search goes no further. The density of states at the Fermi level, averaged over about 0.1 eV, is under 0.02 per eV per atom."]}, "run_times": {"this_calculation": ["revPBE+D3 single point, 2 runs (2 atoms): 1 s (5×5×5 k-mesh, spin-polarised) and 1 s (9×9×9 k-mesh) on 4 vCPUs (Intel Xeon).", "revPBE+D3 relaxation (2 atoms, 7×7×7 k-mesh, 5 steps): 19 s on 4 vCPUs (Intel Xeon).", "revPBE+D3 single point with band energies, 6 runs (2 atoms, 7×7×7 k-mesh): from 1 s (bands at 35 k-points) to 6 s (bands at 18 k-points) on 4 vCPUs (Intel Xeon), summing to 23 s.", "s-dftd3, D3 dispersion energies at several volumes (2 atoms): 1 s on 4 vCPUs (AMD EPYC).", "Together these used 3.0 vCPU-minutes."]}}